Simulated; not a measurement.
{"formula": "Mn2FeGeN", "space_group": "P4/mmm", "property": "magnetic ground state among collinear orders", "method": {"name": "r²SCAN", "program": "dft", "known_error": "On metals of V to Ni other than oxides and halides in our tests, it told rightly whether a magnet has a net moment or is an antiferromagnet in 82 of 96, made strong magnets' net moments 14% too large on average, and gave moments to 13 of 22 that have no magnetic order. Its competing phases and elements may have used any of our builds. Put on one zero, their energies agreed within 0.13 meV per atom in nine of ten, but about one magnetic run in fifty ended in another state."}, "notes": ["The moments are spins alone, and a site's is that within a sphere whose radius is about 0.4 of its atom's shortest bond.", "Moments that are too large can reverse the polarisation's sign, as they do in iron.", "In our tests r²SCAN made most magnetic metals' net moments too large, a few by over half. A weak moment can be several times too large, and even a large one may not be real.", "r²SCAN's large moments on Mn made several metals' volumes over 5% too large in our tests."], "caution": "Some of these results are doubtful; see the notes after them.", "structure": {"cell": {"a": 4.014, "c": 3.787}, "sites": [["Mn", "2e", 0, 0.5, 0.5], ["Fe", "1a", 0, 0, 0], ["Ge", "1c", 0.5, 0.5, 0], ["N", "1b", 0, 0, 0.5]], "relaxed_in": "r²SCAN", "starting_structure": "a calculated one from the Alexandria database"}, "values": {"magnetic_order": "ferrimagnetic", "kind_of_order_is_decided_in_this_method": false, "net_moment_μB_per_formula_unit": 2.69, "magnetisation_T": 0.51, "site_moments_μB": {"Mn": [3.1, -3.1], "Fe": 2.4, "N": 0.03}, "spin_polarisation_at_fermi_level_percent": -6, "list_of_orders": [{"order": "the ground state's order (spins opposed in half of the Fe–Mn pairs at 2.76 Å, all of the Mn–Mn pairs at 2.85 Å, none of the Fe–Fe pairs at 3.77 Å and none of the bridged Mn–Mn pairs at 4.03 Å)", "energy_meV_per_magnetic_atom": -141}, {"order": "spins opposed in half of the Fe–Mn pairs at 2.76 Å, half of the Mn–Mn pairs at 2.85 Å, all of the Fe–Fe pairs at 3.77 Å and all of the bridged Mn–Mn pairs at 4.03 Å", "energy_meV_per_magnetic_atom": -83}, {"order": "Fe opposed to Mn (spins opposed in all of the Fe–Mn pairs at 2.76 Å, none of the Mn–Mn pairs at 2.85 Å, none of the Fe–Fe pairs at 3.77 Å and none of the bridged Mn–Mn pairs at 4.03 Å)", "energy_meV_per_magnetic_atom": -18.2}, {"order": "parallel spins", "energy_meV_per_magnetic_atom": 0}]}, "ground_state": {"method": "r²SCAN", "program": "dft", "energy_above_hull_meV_per_atom": 90}, "notes_on_the_results": {"notes": ["By their coarse meshes of k-points, the list's energies can be several meV off.", "The polarisation is averaged over about 0.1 eV, and is negative since it favours the minority spin.", "The magnetic order is undecided, since most of the net moment is that of Fe spins, alone or in chains or layers, on which the other spins' couplings largely cancel, and no order was obtained that differs only in that these alternate. The values are for the one that ends lowest. Spins are opposed in half of the Fe–Mn pairs at 2.76 Å and in all of the Mn–Mn pairs at 2.84 Å. The pairs that N bridges at over 140° are Fe–N–Fe at 3.79 Å (180°), all parallel; and Mn–N–Mn at 4.01 Å (180°), all parallel.", "This is the lowest state found from 15 collinear starts. The list's distances and energies, per Mn or Fe atom, are from rougher runs with fewer k-points, on the structure relaxed from parallel spins. With the two compared states relaxed and with the full k-points, this state lies 142 meV per Mn or Fe atom below parallel spins. The list leaves out further states, from −15.4 up.", "In its magnetic order, a distortion strains the crystal by up to 0.5%, which is averaged out in the structure that is given."]}}